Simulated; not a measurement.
{"formula": "Ca2Ni3Ge", "space_group": "P6_3/mmc", "property": "optical response and colour of a metal", "method": {"name": "r²SCAN", "program": "dft", "known_error": "In our tests on 21 metals, its reflectance near 633 nm missed the measured one by 4 percentage points in the median, but by 19 to 28 in copper, TiN and AuAl₂, and in an earlier test by 38 in VN."}, "notes": ["The spectrum is that of independent particles, without local fields or spin–orbit coupling. The free electrons' damping isn't calculated, but taken as 0.1 eV. The transitions between bands are smeared by 0.1 eV, and their lifetimes, which would smooth peaks and dips, are left out.", "A reflectance is a flat surface's at normal incidence, and the colour is that of its mirror reflection in daylight. They and ε are means over polarisations. The film is free-standing and has that mean ε, and the sunlight is AM1.5G. The sphere is far smaller than the wavelength, and a value for a range is a mean over photon energy.", "The lowest plasmon is taken as the first energy at which ε₁ rises through zero with an ε₂ under 2, or under 5 if that zero is sharp. The strongest peak of energy loss can lie far higher. Over 8 eV ε₁ often grazes zero, so the plasmon can be many eV wide, and another zero could have counted. Its energy hasn't been tested against measurement."], "values": {"unscreened_plasma_energy_of_free_electrons_eV": 3.14, "least_unscreened_plasma_energy_over_polarisations_eV": 2.18, "polarisation_of_plasmon_and_onset": "along c", "lowest_plasmon_eV": 13.46, "interband_onset_eV": null, "reflectance_percent": {"450 nm": 50, "550 nm": 50, "633 nm": 59, "650 nm": 61}, "permittivity_at_633_nm": {"ε1": -6.0, "ε2": 14}, "interband_ε2": {"0.5 eV": 57, "0.75 eV": 49, "1 eV": 37, "1.25 eV": 24, "1.5 eV": 22, "2 eV": 13, "3 eV": 9.7, "5 eV": 5.4}, "plasmonic_quality_−ε1/ε2_at_633_nm": 0.43, "colour_CIELAB": {"L*": 77, "a*": 6, "b*": 3, "C*": 6}, "sunlight_absorbed_by_an_opaque_piece_percent": 41, "daylight_through_a_10_nm_film_percent": 34, "width_of_hyperbolic_range_eV": 0.0, "absorption_of_a_small_sphere_in_water_um2_per_um3": {"400 to 700 nm": 22, "700 to 1350 nm": 5.5}, "mean_interband_ε2_from_800_to_2500_nm": 36}, "structure": {"cell": {"a": 5.214, "c": 8.118}, "sites": [["Ca", "4f", "1/3", "2/3", 0.0634], ["Ni", "6h", 0.8333, 0.6666, 0.25], ["Ge", "2a", 0, 0, 0]], "relaxed_in": "r²SCAN", "starting_structure": "a calculated one from the Alexandria database"}, "ground_state": {"method": "r²SCAN", "program": "dft", "energy_above_hull_meV_per_atom": 74, "magnetic_order": "none"}, "notes_on_the_results": {"notes": ["The free electrons' plasma energy is 3.14 eV (2.2 across c and 4.5 along c). The plasmon is given for light polarised along c, where the crystal conducts best. That polarisation's ε₁ first rises through zero at 3.20 eV, but with an ε₂ of 7.7 that is too damped to count as a plasmon. The lowest zero that is sharp, or has little loss, is the plasmon at 13.46 eV.", "For light polarised along c, the ε₂ of the transitions between bands is already over 1 at 0.3 eV, the lowest energy that is looked at, so no onset is given. A clear window, in which it stays under 1 just above the plasmon, is looked for only where the plasmon lies under 5 eV.", "At 633 nm, by axis, ε is −3.4 + 15i across c and −11 + 12i along c. Depending on the polarisation, it reflects 54% across c and 69% along c, a contrast of 15 points.", "The absorption of a small sphere of it in water has no strong, clear peak between 0.5 and 5 eV, but rises to 81 μm² per μm³ by 5 eV. The sphere's plasmon needs ε₁ near −3.5 and a small ε₂.", "From 5.76 eV to 6.82 eV, ε₁ is negative for one polarisation and positive for another, and that is the widest of several such stretches. But to count as hyperbolic it has to be larger in size than ε₂ in both, and no such range is 0.05 eV wide. Within that stretch it comes nearest at 6.64 eV, where ε is 0.72 + 4.5i across c and −0.76 + 3.8i along c.", "The remaining notes are on the crystal's structure and ground state.", "Another structure of this formula, one built by analogy with a form of Ca₂Pd₃Ge, in space group R-3m, lies 10 meV per atom below the crystal."]}, "run_times": {"this_property": ["r²SCAN single point with independent-particle optics (12 atoms, 486 k-points, 197 bands, k·p interpolation between the k-points): 2.9 min on 4 vCPUs (Intel Xeon)."]}}